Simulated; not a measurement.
{"material": "amorphous Si₆₅Zr₂₀Al₁₅ oxide", "family": "silicate glasses and oxynitrides", "design": {"base": "Si", "second": "Al", "second_percent": 15, "third": "Zr", "third_percent": 20, "fourth": null, "fourth_percent": 0, "nitrogen": 0}, "nominal_atomic_percent": {"Al": 5.13, "O": 65.81, "Si": 22.22, "Zr": 6.84}, "method": "One cell of this glass, which learned potentials quenched from the melt and DFT then relaxed. One cell's values scatter about the glass's. Springs kept the hot anions from pairing. So fast a quench leaves more disorder than a real glass has, and the composition may really crystallise or unmix. VASP then calculated the cells in r²SCAN+rVV10 at one k-point, without spin. A cell counts as relaxed if no force is over 0.15 eV/Å. A learned potential proposes how the ions follow a strain or a field, and directions in which it slides are pinned. That can leave one cell's modulus a fifth too high. The moduli are Voigt's averages, an upper bound. Neighbours are counted within 1.32 times the cation's usual distance to its three nearest anions, and their means are over the cations. The mean bond length averages each kind of bond's median. The formation energy is from the elements' crystals and molecules, whose runs had their own cutoff and k-meshes, with no correction. The electrons' responses are plain r²SCAN's. The spectrum is of independent electrons on a finer mesh, with the empty bands raised by HSE06's shift. Tauc's line is fitted where α is 30,000 to 200,000 per cm, and no gap is given where it ends well below the cells' lowest transitions. The index is at 633 nm, from ε∞ in a finite field, with that spectrum's dispersion.", "check_against_measurements": {"summary": "Against measurements on dense films and bulk glasses of oxides and oxynitrides, this method's mean error, and its root-mean-square error in a change, were: density 1% low and 5% (45 cases); Young's modulus 18% low and 21% (29 cases); index 1% high and 3% (34 cases); dielectric constant κ 3% low and 37% (76 cases); Tauc gap 13% low and 23% (31 cases, and 1 with no value). Over amorphous materials of all sorts, they were 1% high and 2% for 50 bond lengths, and 1% high and 13% for 53 coordination numbers. No formation energy or thermal conductivity was compared.", "properties": {"density": {"bar": "met", "least_change_taken_as_resolved": "12%"}, "Young's modulus": {"bar": "missed, with an error in a change of 21% (23% among films), against a bar of 11% and 64% for predicting no change", "least_change_taken_as_resolved": "26%"}, "refractive index": {"bar": "missed, with an error in a change of 4.1% among films, against a bar of 3.5% and 19% for predicting no change", "least_change_taken_as_resolved": "7%"}, "dielectric constant κ": {"bar": "missed, with an error in a change of 37% (45% among films), against a bar of 15% and 90% for predicting no change", "least_change_taken_as_resolved": "57%"}, "Tauc gap": {"bar": "missed, with an error in a change of 23%, against a bar of 9% and 39% for predicting no change", "least_change_taken_as_resolved": "26%"}, "mean bond length": {"bar": "missed, with an error in a change of 2.7% among films, against a bar of 2% and 22% for predicting no change", "least_change_taken_as_resolved": "4%"}, "mean coordination number": {"bar": "missed, with an error in a change of 13% (15% among films), against a bar of 10% and 69% for predicting no change", "least_change_taken_as_resolved": "17%"}}}, "atoms_in_the_cell": {"Al": 4, "O": 66, "Si": 23, "Zr": 7}, "density_g_per_cm3": 2.789, "mean_coordination": 4.235, "mean_bond_length_angstrom": 1.735, "formation_energy_ev_per_atom": -3.084, "static_dielectric_constant": 5.622, "refractive_index": 1.595, "tauc_gap_ev": 6.08, "electronic_dielectric_constant": 2.501, "hse06_gap_between_levels_at_gamma_ev": 5.546, "failures": ["It gave no elastic constants. They came out unstable, which this method's noise can cause."], "structure_from_the_learned_potential": {"cubic_cell_side_angstrom": 11.399, "positions_angstrom": {"Al": [[2.457, 2.153, 6.78], [0.074, 5.906, 10.785], [10.204, 7.994, 7.946], [11.031, 2.658, 11.082]], "O": [[8.649, 9.472, 3.213], [0.159, 5.688, 3.357], [1.92, 1.384, 5.286], [9.773, 6.18, 10.715], [2.412, 3.051, 9.656], [1.945, 4.941, 5.196], [6.842, 8.451, 1.601], [1.146, 2.707, 0.546], [7.187, 6.705, 9.624], [4.742, 6.927, 0.999], [9.225, 3.011, 4.345], [9.774, 2.732, 0.983], [2.411, 10.454, 4.014], [1.328, 8.061, 2.753], [0.965, 10.252, 6.981], [0.954, 2.499, 7.712], [0.153, 9.772, 0.277], [6.193, 5.118, 7.771], [10.245, 0.208, 7.636], [3.605, 1.913, 0.347], [3.989, 6.613, 5.358], [9.47, 9.123, 6.865], [6.285, 3.386, 5.711], [1.48, 4.977, 7.92], [2.748, 0.61, 7.544], [9.353, 8.58, 0.748], [2.3, 11.019, 1.099], [10.388, 8.732, 9.562], [2.638, 8.706, 0.253], [1.766, 10.703, 9.858], [10.702, 4.692, 5.615], [7.912, 11.09, 7.91], [7.755, 4.508, 2.193], [8.773, 11.136, 5.318], [8.004, 1.998, 10.459], [2.598, 1.798, 2.736], [0.581, 3.154, 3.83], [8.821, 0.64, 2.812], [2.74, 5.956, 2.965], [9.184, 10.705, 10.759], [6.241, 6.448, 3.177], [8.484, 3.943, 6.781], [5.48, 7.517, 7.51], [3.107, 4.598, 0.197], [2.927, 7.161, 7.695], [4.904, 1.642, 4.375], [9.297, 6.522, 8.135], [8.408, 4.384, 9.498], [4.566, 8.545, 2.984], [0.972, 6.168, 0.893], [6.738, 2.723, 8.321], [4.299, 4.241, 4.17], [3.848, 9.129, 6.223], [10.889, 1.405, 9.854], [0.355, 7.396, 7.443], [6.372, 1.88, 2.165], [3.846, 3.05, 6.444], [6.605, 11.112, 3.76], [8.755, 6.924, 2.598], [0.214, 0.778, 3.262], [1.422, 6.629, 9.821], [0.053, 4.133, 10.0], [8.25, 5.419, 4.646], [4.588, 6.3, 9.65], [6.361, 3.726, 11.013], [4.491, 0.121, 2.212]], "Si": [[6.904, 3.835, 7.121], [4.806, 3.067, 5.166], [1.413, 1.689, 3.801], [4.088, 7.608, 6.667], [7.257, 3.285, 9.746], [1.172, 3.699, 8.818], [8.225, 10.903, 3.811], [0.499, 4.656, 4.552], [5.635, 0.845, 3.161], [9.145, 4.275, 5.352], [1.251, 6.486, 2.456], [2.583, 3.119, 11.291], [8.414, 8.394, 2.021], [10.115, 9.39, 10.988], [9.08, 10.652, 6.848], [3.3, 5.488, 4.427], [1.504, 6.604, 8.151], [5.881, 6.445, 8.676], [3.227, 0.913, 1.545], [5.598, 7.584, 2.19], [8.693, 6.008, 9.506], [1.695, 9.986, 11.274], [7.738, 5.808, 3.166]], "Zr": [[7.525, 2.965, 1.055], [2.836, 9.316, 2.528], [8.985, 0.577, 9.349], [2.567, 10.595, 5.997], [0.838, 0.276, 8.385], [3.336, 6.518, 11.125], [10.138, 2.051, 2.908]]}}, "structure_relaxed_by_dft": {"cubic_cell_side_angstrom": 11.339, "positions_angstrom": {"Al": [[2.433, 2.164, 6.758], [0.095, 5.893, 10.72], [10.141, 7.944, 7.837], [10.954, 2.66, 11.011]], "O": [[8.682, 9.509, 3.1], [0.155, 5.653, 3.35], [1.903, 1.385, 5.273], [9.74, 6.166, 10.651], [2.401, 3.003, 9.578], [1.965, 4.904, 5.179], [6.791, 8.43, 1.635], [1.137, 2.658, 0.525], [7.152, 6.669, 9.581], [4.72, 6.887, 1.021], [9.196, 3.0, 4.362], [9.727, 2.786, 0.968], [2.372, 10.453, 3.981], [1.323, 8.022, 2.761], [0.982, 10.185, 6.939], [0.915, 2.505, 7.65], [0.119, 9.68, 0.262], [6.15, 5.052, 7.75], [10.19, 0.226, 7.55], [3.599, 1.862, 0.316], [4.023, 6.548, 5.317], [9.423, 9.08, 6.748], [6.273, 3.293, 5.705], [1.536, 4.963, 7.876], [2.73, 0.623, 7.523], [9.238, 8.505, 0.655], [2.232, 10.965, 1.091], [10.331, 8.693, 9.439], [2.622, 8.65, 0.274], [1.752, 10.626, 9.799], [10.674, 4.674, 5.641], [7.856, 11.044, 7.786], [7.772, 4.459, 2.254], [8.786, 11.142, 5.208], [7.938, 1.965, 10.484], [2.585, 1.793, 2.714], [0.59, 3.139, 3.816], [8.687, 0.764, 2.704], [2.742, 5.901, 2.942], [9.126, 10.662, 10.632], [6.217, 6.399, 3.194], [8.459, 3.874, 6.804], [5.494, 7.476, 7.452], [3.095, 4.554, 0.188], [2.929, 7.173, 7.619], [4.806, 1.53, 4.456], [9.235, 6.469, 8.062], [8.357, 4.347, 9.495], [4.529, 8.483, 3.038], [0.998, 6.141, 0.881], [6.709, 2.662, 8.337], [4.302, 4.158, 4.136], [3.885, 9.094, 6.126], [10.799, 1.42, 9.772], [0.35, 7.333, 7.349], [6.192, 1.925, 2.24], [3.826, 3.063, 6.458], [6.569, 11.032, 3.732], [8.719, 6.917, 2.617], [0.178, 0.773, 3.23], [1.422, 6.635, 9.753], [0.07, 4.136, 9.944], [8.222, 5.41, 4.69], [4.552, 6.272, 9.59], [6.301, 3.707, 11.031], [4.427, 0.058, 2.217]], "Si": [[6.873, 3.764, 7.12], [4.78, 3.002, 5.174], [1.398, 1.656, 3.781], [4.111, 7.576, 6.597], [7.203, 3.258, 9.768], [1.169, 3.692, 8.757], [8.198, 10.912, 3.716], [0.51, 4.632, 4.553], [5.541, 0.804, 3.193], [9.117, 4.251, 5.383], [1.253, 6.448, 2.453], [2.577, 3.075, 11.214], [8.377, 8.368, 1.987], [10.033, 9.331, 10.87], [9.044, 10.616, 6.737], [3.321, 5.425, 4.396], [1.519, 6.59, 8.083], [5.853, 6.403, 8.629], [3.192, 0.89, 1.528], [5.563, 7.542, 2.225], [8.653, 5.972, 9.455], [1.663, 9.913, 11.216], [7.725, 5.781, 3.196]], "Zr": [[7.452, 2.906, 1.135], [2.826, 9.28, 2.527], [8.887, 0.614, 9.242], [2.585, 10.564, 5.964], [0.822, 0.274, 8.34], [3.316, 6.484, 11.085], [10.097, 2.11, 2.874]]}}, "run_times": ["melt and quench on the learned potential PET-MAD-S 1.6 (with VASP's single points, to correct its pressure), 6 runs (99 to 102 atoms): 3,704 to 4,798 s each on 4 vCPUs (AMD EPYC, Intel Xeon).", "r²SCAN+rVV10 relaxation in VASP, 6 runs (99 to 102 atoms): 413 to 755 s each on 16 vCPUs (AMD EPYC, Intel Xeon).", "r²SCAN response to a field in VASP, 4 runs (100 to 102 atoms): 1,887 to 3,103 s each on 16 vCPUs (AMD EPYC).", "r²SCAN+rVV10 force constants in VASP, 4 runs (100 to 102 atoms): 625 to 980 s each on 16 vCPUs (AMD EPYC, Intel Xeon).", "r²SCAN+rVV10 elastic constants in VASP, 3 runs (99 to 102 atoms): 848 to 1,221 s each on 16 vCPUs (AMD EPYC).", "HSE06 levels in VASP, 4 runs (100 to 102 atoms): 187 to 243 s each on 16 vCPUs (AMD EPYC).", "r²SCAN optical spectrum in VASP, 4 runs (100 to 102 atoms): 669 to 919 s each on 16 vCPUs (AMD EPYC).", "r²SCAN response to a field in VASP (again, by damped steps, as the Born charges had missed their sum rule), 2 runs (100 atoms): 1,781 to 2,080 s each on 16 vCPUs (AMD EPYC).", "r²SCAN+rVV10 elastic constants in VASP, with no result, 3 runs: 1,124 to 1,208 s each on 16 vCPUs (AMD EPYC)."]}